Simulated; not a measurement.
{"formula": "C18H26F12HgN2P2S2", "space_group": "P-1", "property": "relaxed structure and formation energy", "method": {"name": "r²SCAN+rVV10", "program": "dft", "known_error": "On molecular and organic crystals with hydrogen in our tests, none with a Hubbard U, it put 14 formation energies 0.1 eV per atom below their measured enthalpies, and made volumes 5% too small, on average. Its competing phases and elements may have used any of our builds. Put on one zero, their energies agreed within 0.13 meV per atom in nine of ten, but about one magnetic run in fifty ended in another state."}, "notes": ["The values with spin–orbit coupling rest on a further run, with no atom moved. All the others leave it out.", "The hull is built from a list of measured and predicted phases of these elements, in the same method. Most of those were relaxed by a learned potential and then loosely by DFT, which in a few left the potential's cell as it was.", "The formation energy leaves out zero-point energy, which matters with so much hydrogen.", "The cohesive energy is relative to free atoms, and not to free molecules.", "An organic compound can lie far above the hull and still keep, since its bonds change only over high barriers.", "The groups are judged by their atoms' distances, and leave out bonds to metals.", "A label such as H1 counts that element's sites, in the structure's order.", "Our list of phases has no other structure of this formula, so none was compared.", "In a crystal of molecules, the gap in r²SCAN+rVV10 was typically 35 to 45% narrower than by G₀W₀ in our tests."], "structure": {"cell": {"a": 5.954, "b": 8.333, "c": 12.905, "alpha": 74.58, "beta": 81.85, "gamma": 87}, "sites": [["N", "2i", 0.3839, 0.6832, 0.6791], ["H", "2i", 0.0537, 0.6774, 0.6391], ["H", "2i", 0.0782, 0.7963, 0.7335], ["H", "2i", 0.0898, 0.5734, 0.7761], ["H", "2i", 0.1925, 0.5198, 0.0368], ["H", "2i", 0.3623, 0.552, 0.1905], ["H", "2i", 0.3725, 0.9513, 0.7592], ["H", "2i", 0.3654, 0.1696, 0.4329], ["H", "2i", 0.366, 0.4749, 0.3779], ["H", "2i", 0.3617, 0.5289, 0.5773], ["H", "2i", 0.3822, 0.9418, 0.6019], ["H", "2i", 0.3982, 0.4193, 0.7117], ["H", "2i", 0.3781, 0.8088, 0.5148], ["H", "2i", 0.4535, 0.0175, 0.0895], ["Hg", "1a", 0, 0, 0], ["C", "2i", 0.1305, 0.6831, 0.7096], ["C", "2i", 0.2893, 0.4166, 0.0808], ["C", "2i", 0.3107, 0.2671, 0.0509], ["C", "2i", 0.3871, 0.4353, 0.1685], ["C", "2i", 0.4358, 0.1362, 0.1096], ["C", "2i", 0.4512, 0.5268, 0.6455], ["C", "2i", 0.4503, 0.8278, 0.5833], ["C", "2i", 0.4657, 0.8463, 0.8033], ["C", "2i", 0.4921, 0.6969, 0.7737], ["P", "2i", 0.05, 0.8089, 0.3434], ["S", "2i", 0.1902, 0.2542, 0.9356], ["F", "2i", 0.0226, 0.9438, 0.228], ["F", "2i", 0.0386, 0.6591, 0.2865], ["F", "2i", 0.0607, 0.9593, 0.3993], ["F", "2i", 0.0744, 0.6744, 0.4579], ["F", "2i", 0.2233, 0.194, 0.6268], ["F", "2i", 0.3218, 0.8122, 0.3126]], "relaxed_in": "r²SCAN+rVV10", "before_relaxation": {"source": "a measured one from the Crystallography Open Database", "space_group": "P-1", "cell": {"a": 6.165, "b": 8.403, "c": 13.12, "alpha": 74.77, "beta": 82.74, "gamma": 88.03}, "sites": [["N", "2i", 0.3946, 0.68, 0.682], ["H", "2i", 0.0761, 0.6751, 0.6486], ["H", "2i", 0.1019, 0.7804, 0.7317], ["H", "2i", 0.1039, 0.5832, 0.7696], ["H", "2i", 0.2027, 0.4996, 0.042], ["H", "2i", 0.3566, 0.5334, 0.1896], ["H", "2i", 0.3774, 0.9232, 0.7714], ["H", "2i", 0.3802, 0.1674, 0.426], ["H", "2i", 0.3849, 0.481, 0.3658], ["H", "2i", 0.3898, 0.5268, 0.5844], ["H", "2i", 0.3997, 0.9268, 0.6024], ["H", "2i", 0.402, 0.4296, 0.706], ["H", "2i", 0.4028, 0.8088, 0.5244], ["H", "2i", 0.4584, 0.0392, 0.0881], ["Hg", "1a", 0, 0, 0], ["C", "2i", 0.147, 0.6796, 0.7105], ["C", "2i", 0.2843, 0.4121, 0.0814], ["C", "2i", 0.3085, 0.2652, 0.0515], ["C", "2i", 0.3774, 0.4338, 0.1681], ["C", "2i", 0.4377, 0.1399, 0.1082], ["C", "2i", 0.4556, 0.5255, 0.6488], ["C", "2i", 0.46, 0.8249, 0.5873], ["C", "2i", 0.4664, 0.8384, 0.8083], ["C", "2i", 0.4979, 0.6948, 0.7773], ["P", "2i", 0.0543, 0.8122, 0.3425], ["S", "2i", 0.1868, 0.25, 0.9381], ["F", "2i", 0.0197, 0.944, 0.2335], ["F", "2i", 0.0331, 0.6631, 0.2903], ["F", "2i", 0.074, 0.96, 0.3944], ["F", "2i", 0.086, 0.6823, 0.4523], ["F", "2i", 0.2032, 0.1894, 0.629], ["F", "2i", 0.31, 0.8136, 0.3101]]}}, "values": {"formation_energy_eV_per_atom": -0.727, "energy_above_hull_meV_per_atom": 110, "cohesive_energy_eV_per_atom": 4.44, "band_gap_eV": 2.95, "gap_is_direct": true, "least_direct_gap_eV": 2.95, "density_g_per_cm3": 2.24, "volume_Å3_per_atom": 9.7, "magnetic_order": "none", "formation_energy_with_spin_orbit_eV_per_atom": -0.728, "band_gap_with_spin_orbit_eV": 2.96, "least_direct_gap_with_spin_orbit_eV": 2.96, "covalent_groups_of_non_metals_per_formula_unit": {"C9H13NS": 2, "PF6": 2}, "dimensions_of_bonding": 0, "is_polar": false, "nearest_neighbours_Å": {"H–C": 1.08, "C–C": 1.38, "N–C": 1.49, "P–F": 1.61, "C–S": 1.77, "Hg–S": 2.35}, "neighbours": {"N": "4 C (1 at 1.49 and 3 at 1.50 Å)", "H1, H2, H3, H4, H5, H6, H7, H8, H9, H10, H11, H12 and H13": "1 C at 1.08 to 1.09 Å", "Hg": "2 S at 2.35 Å (180° apart)", "C1, C6 and C7": "3 H at 1.08 to 1.09 Å and 1 N at 1.50 Å", "C2, C4, C5 and C8": "1 H at 1.08 Å and 2 C at 1.38 to 1.40 Å (C–C–C 119 to 121°)", "C3": "2 C at 1.39 and 1.40 Å (119° apart) and 1 S at 1.77 Å", "C9": "2 C at 1.39 Å and 1 N at 1.49 Å", "P": "6 F (2 at 1.61, 3 at 1.62 and 1 at 1.63 Å)", "S": "1 C at 1.77 Å and 1 Hg at 2.35 Å (C–S–Hg 102°)", "F1, F2, F3, F4, F5 and F6": "1 P at 1.61 to 1.63 Å"}, "lowest_mixture_of_other_formulas": [{"formula": "CH4", "space_group": "I-43m", "share_of_atoms": 0.357, "formation_energy_eV_per_atom": -0.258, "structure_is_from": "the Materials Project"}, {"formula": "PNH3F5", "space_group": "P2_1/c", "share_of_atoms": 0.238, "formation_energy_eV_per_atom": -1.989, "structure_is_from": "the Materials Project"}, {"formula": "C", "share_of_atoms": 0.214}, {"formula": "NH4(HF)3F", "space_group": "R3c", "share_of_atoms": 0.095, "formation_energy_eV_per_atom": -1.365, "structure_is_from": "the Materials Project"}, {"formula": "PF5", "space_group": "P6_3/mmc", "share_of_atoms": 0.048, "formation_energy_eV_per_atom": -2.827, "structure_is_from": "the Materials Project"}, {"formula": "HgS", "space_group": "P3_221", "share_of_atoms": 0.032, "formation_energy_eV_per_atom": -0.242, "structure_is_from": "the Materials Project"}, {"formula": "S", "share_of_atoms": 0.016}], "energy_above_that_mixture_meV_per_atom": 110}, "measured": ["Measured at 193 K: a = 6.165 Å, b = 8.403 Å, c = 13.120 Å, α = 74.77°, β = 82.74° and γ = 88.03° (Inorganic Chemistry, 2006; COD 4300695). The relaxed volume is 6.1% smaller. In the measured cell, the relaxed fractional coordinates put every atom but H within 0.13 Å of its measured place, and every H within 0.26 Å. A measured place of H is often rough, above all where it was found with X-rays, which hardly see H and put it too near the atom that it is bonded to."], "notes_on_the_results": {"notes": ["DFT reaches this structure both by itself and after a learned potential has taken the relaxation's first steps. No distortion of lower symmetry was looked for, except any that an order of spins or orbitals brings, so the crystal may be unstable against one.", "Its volume ends 6% smaller than in the measured structure from which it began. The calculation leaves out thermal and zero-point expansion.", "The strongest bonds, judged by their lengths, form separate HgC₁₈N₂H₂₆S₂ and PF₆ groups, and the shortest contact between those is H–F at 2.33 Å. Between atoms other than H it is F–F at 2.85 Å.", "The formation energy is relative to N₂ molecules, H₂ molecules, solid Hg, graphite, black P (measured enthalpies usually start from red P or else from white P, which lies higher), orthorhombic S₈ and F₂ molecules.", "No moments survive from a start with parallel spins.", "The band gap is direct, at the zone-boundary point k = (0.5, 0, 0). The valence bands are as high at a point near k = (0.32, 0.16, −0.03), to within 0.01 eV. The conduction bands are as low at the zone-boundary point k = (0.5, 0, 0.5), to within 0.01 eV. Here k is in the reciprocal axes of the conventional cell."]}, "run_times": {"relaxation_and_ground_state": ["The learned potential PET-MAD, first guess at the structure, which DFT may not use (63 atoms): 24 s on 4 vCPUs (Intel Xeon).", "r²SCAN+rVV10 single point, 3 runs (63 atoms): from 9 s (18 k-points) to 18 s (20 k-points, spin-polarised) on 16 vCPUs (AMD EPYC), summing to 38 s.", "r²SCAN+rVV10 relaxation, 4 runs (63 atoms): from 15 s (18 k-points, 6 steps) to 38 s (18 k-points, 13 steps) on 16 vCPUs, summing to 1.7 min.", "r²SCAN+rVV10 single point with band energies, 3 runs (63 atoms, 20 k-points): from 14 s (bands at 15 k-points) to 25 s (bands at 111 k-points) on 16 vCPUs (AMD EPYC), summing to 60 s.", "r²SCAN+rVV10+SOC single point with band energies (63 atoms, 18 k-points, bands at 14 k-points): 21 s on 16 vCPUs (AMD EPYC).", "Together these used 60 vCPU-minutes."]}}